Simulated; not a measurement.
{"material": "amorphous SiO₂/largely crystalline HfO₂ with an oxide layer of 50% Sn and 50% Te", "family": "dipole layers between amorphous silica and largely crystalline hafnia", "design": {"dopant": "Sn", "codopant": "Te", "share": 50}, "added_cations_1e14_per_cm2": {"Sn": 3.63, "Te": 3.63}, "method": "Learned potentials made this structure. NEP89 quenched the two films, and PET-MAD relaxed them, and then, with every mass set to 25 u, melted the middle of the stack at 5000 K, held it at 3200 K for 4.5 ps, cooled it to 1400 K in 9 ps and then to 100 K, and relaxed it. r²SCAN at 500 eV (PAW, Γ point, dipole correction) then relaxed it for up to 12 steps, towards 0.12 eV/Å. Atoms tagged 0 stayed where the potentials put them, and those tagged 2 moved as one body. The undoped stacks' and crystalline oxides' values were calculated beforehand in the DFT code, with the same PAW files. A threshold shift is the vacuum step of a blank, which is the same stack with a layer of HfO₂, less this stack's.", "check_against_measurements": "This method missed its check: for six elements, differences between mean shifts were 0.32 V off, where 0.25 was allowed and predicting no change gives 0.44. That supports a large change's direction, and not its size. The other quantities are unchecked. No measured shift was compared for Sn. No measured shift was compared for Te.", "limits": "There is no silicon channel, gate metal or fixed charge, and the layer was put at the interface by hand. The potentials have no explicit long-range electrostatics. PET-MAD's energies favour large dipoles more than r²SCAN's do, so it probably exaggerates differences between layers. The slab's free faces can set its gap. The melt's height is fixed by an assumed volume for each oxide, which the added thickness mostly repeats.", "note": "This is one small glass. Its step scatters from glass to glass by 0.6 to 1.2 V, depending on the layer, so only the mean of many is a prediction. A state's shares are as the DFT code divides it among the atoms, and another division would give other shares.", "zero_of_the_shifts": "The blank only adds HfO₂ to HfO₂, which should shift nothing, yet its vacuum step lies 0.26 ± 0.05 V from that of the stack with no layer, for an unknown cause. So the zero of these shifts is unsure by about that much, and those from the blank were mostly more negative than the measured ones.", "threshold_shift_of_all_cells_V": {"mean": -0.39, "standard_error": 0.078, "cells": 126, "mean_from_the_stack_with_no_layer": -0.134}, "r2SCAN": {"vacuum_step_hafnia_less_silica_eV": -1.066, "slab_gap_eV": 3.112, "highest_filled_state_shares": {"O": 0.86, "Si": 0.0, "Hf": 0.04, "Te": 0.09, "Sn": 0.0}, "lowest_empty_state_shares": {"O": 0.47, "Si": 0.01, "Hf": 0.07, "Te": 0.39, "Sn": 0.07}, "threshold_shift_V": -0.526, "largest_force_left_eV_per_angstrom": 0.067, "dopants": {"Sn": {"effective_coordination_number": 5.22, "oxygen_bond_angstrom": 2.043, "share_of_its_oxygens_on_Si": 0.17, "share_of_its_oxygens_on_Hf": 0.61}, "Te": {"effective_coordination_number": 3.23, "oxygen_bond_angstrom": 1.924, "share_of_its_oxygens_on_Si": 0.08, "share_of_its_oxygens_on_Hf": 0.54}}, "Si_O_Si_bridges": 46, "oxygens_on_one_Si": 4, "O_O_bonds": 0}, "structure_from_the_learned_potentials": {"cell_angstrom": [10.5, 10.5, 30.0], "elements": "O O O Si O O Si O O Si Si Si O O Si Si O Si O Si O Si Si Si O O Si O Si O O O Si Si O O Si O O Si O O Si O O O O O O O O O O Si O Si Si O O Si O O O O O O O O Si O O O O O O O Hf Hf Hf Hf Hf Hf O Hf O Hf O O O O Hf O Hf O O O Hf O O Hf O O O O O O Hf Hf O O O O Hf Hf O O O O O O O O O O Hf O O O O O Hf Hf Hf Hf O Hf O Hf O O O O O Hf Te Sn Sn O O Sn O O O O Te O O O Te O Sn O O O Te O O O", "tags": "100100001000001110111101111100100010100001000010111100110001100001110101211222212111111212221122221122111111212121212111212221212211222212121221111111111111111111111111", "positions_angstrom": [[1.2, 10.18, 12.95], [1.394, 6.51, 7.694], [8.62, 4.161, 5.437], [0.299, 6.612, 11.3], [8.257, 10.079, 8.976], [5.277, 7.773, 5.908], [3.845, 8.242, 6.476], [9.301, 0.424, 6.875], [5.386, 8.217, 10.445], [4.896, 7.31, 9.187], [1.675, 0.043, 9.062], [8.517, 4.153, 8.565], [9.757, 8.275, 7.608], [2.667, 0.768, 8.025], [8.267, 10.204, 10.618], [6.901, 2.518, 11.301], [5.539, 2.664, 12.172], [6.628, 7.547, 6.762], [4.112, 6.154, 9.987], [2.551, 9.862, 12.1], [4.225, 1.703, 10.213], [6.432, 7.879, 11.636], [4.367, 3.67, 6.479], [4.138, 8.63, 13.431], [9.769, 10.159, 11.242], [9.656, 5.62, 11.895], [8.182, 5.211, 11.396], [0.232, 7.886, 12.284], [2.022, 5.938, 6.311], [6.277, 7.185, 8.329], [7.63, 8.907, 11.36], [3.202, 4.806, 6.345], [3.911, 0.792, 7.015], [8.727, 9.536, 7.526], [6.495, 2.828, 9.752], [3.847, 7.892, 8.08], [10.319, 9.412, 12.577], [3.892, 2.138, 6.057], [4.679, 3.568, 8.069], [0.535, 7.675, 8.414], [0.061, 2.708, 6.605], [7.845, 3.701, 11.899], [7.195, 4.681, 6.107], [7.486, 8.92, 6.694], [1.434, 8.998, 8.658], [0.747, 5.16, 5.595], [6.576, 5.183, 17.003], [3.81, 9.864, 6.234], [10.443, 7.12, 9.81], [7.57, 1.044, 11.229], [5.645, 8.157, 13.043], [3.852, 10.26, 13.079], [7.202, 4.192, 7.645], [10.064, 4.243, 6.256], [7.059, 6.358, 11.766], [3.279, 5.445, 11.198], [5.148, 2.332, 8.997], [7.341, 6.294, 6.046], [0.371, 0.977, 8.861], [4.022, 2.645, 11.529], [2.282, 10.406, 10.598], [2.702, 7.331, 5.722], [9.688, 4.899, 7.708], [8.979, 2.593, 8.681], [5.714, 4.137, 5.629], [1.717, 5.876, 11.222], [3.423, 3.915, 10.721], [8.248, 5.094, 9.807], [9.943, 1.676, 7.73], [3.841, 5.447, 12.723], [5.21, 1.019, 8.01], [2.984, 8.251, 12.292], [9.985, 0.905, 24.563], [8.082, 4.101, 18.816], [4.327, 2.198, 18.525], [1.236, 3.298, 22.547], [2.988, 4.715, 23.029], [1.236, 2.052, 24.135], [8.242, 7.297, 24.138], [9.977, 5.399, 18.922], [6.488, 4.716, 23.028], [8.113, 2.957, 20.533], [0.93, 6.008, 17.374], [8.158, 8.532, 20.399], [0.705, 8.434, 15.466], [2.979, 0.497, 18.9], [8.603, 7.042, 15.376], [8.247, 8.546, 22.556], [9.918, 4.505, 20.831], [1.238, 5.826, 22.748], [9.989, 9.961, 23.041], [1.239, 8.547, 22.555], [1.029, 2.92, 20.55], [8.531, 6.768, 19.211], [9.992, 8.594, 24.518], [2.987, 8.595, 24.511], [8.237, 2.05, 24.133], [2.985, 3.348, 24.504], [7.849, 4.123, 14.931], [6.619, 5.848, 19.25], [9.986, 3.346, 24.509], [4.736, 0.577, 22.745], [10.01, 9.22, 20.898], [6.396, 2.38, 16.771], [6.562, 9.701, 20.921], [3.228, 7.341, 17.478], [4.91, 8.462, 20.416], [2.665, 5.712, 19.055], [4.739, 5.83, 22.74], [5.639, 7.509, 18.442], [6.485, 3.347, 24.499], [2.946, 4.489, 20.807], [2.985, 9.964, 23.038], [4.82, 3.564, 17.126], [2.992, 6.153, 24.557], [4.854, 4.705, 18.966], [8.239, 0.573, 22.749], [1.939, 5.409, 14.898], [3.845, 2.43, 15.568], [1.481, 9.716, 18.842], [2.987, 0.907, 24.56], [0.878, 6.647, 19.781], [1.235, 0.575, 22.75], [4.734, 3.303, 22.545], [6.487, 9.964, 23.037], [6.4, 2.025, 20.379], [6.489, 6.153, 24.556], [3.447, 10.431, 16.823], [8.243, 3.298, 22.547], [8.24, 5.826, 22.745], [1.406, 8.53, 20.394], [4.68, 3.125, 20.359], [4.736, 2.053, 24.129], [4.74, 7.299, 24.135], [9.988, 6.151, 24.561], [9.989, 4.713, 23.033], [9.841, 1.918, 20.346], [1.239, 7.298, 24.14], [6.448, 9.714, 16.546], [6.49, 8.595, 24.509], [3.072, 9.736, 20.913], [4.738, 8.552, 22.553], [6.485, 0.906, 24.558], [4.693, 8.767, 17.096], [2.398, 1.165, 15.62], [2.03, 7.051, 15.958], [1.256, 3.949, 16.696], [4.619, 9.78, 18.859], [4.965, 4.563, 15.13], [8.146, 3.227, 16.795], [3.06, 4.588, 17.237], [1.163, 4.042, 18.897], [6.518, 4.516, 20.906], [8.691, 1.267, 17.127], [6.674, 5.563, 15.11], [9.255, 9.468, 13.821], [2.743, 1.878, 20.413], [9.816, 4.193, 17.022], [9.308, 8.719, 15.616], [8.239, 9.496, 18.626], [3.218, 4.044, 14.1], [6.506, 7.166, 20.763], [1.47, 2.95, 14.958], [1.736, 1.824, 17.311], [7.146, 0.387, 17.928], [3.293, 7.25, 20.203], [3.84, 8.187, 14.988], [3.062, 2.485, 12.817]]}, "structure_after_r2SCAN": {"cell_angstrom": [10.5, 10.5, 30.0], "elements": "O O O Si O O Si O O Si Si Si O O Si Si O Si O Si O Si Si Si O O Si O Si O O O Si Si O O Si O O Si O O Si O O O O O O O O O O Si O Si Si O O Si O O O O O O O O Si O O O O O O O Hf Hf Hf Hf Hf Hf O Hf O Hf O O O O Hf O Hf O O O Hf O O Hf O O O O O O Hf Hf O O O O Hf Hf O O O O O O O O O O Hf O O O O O Hf Hf Hf Hf O Hf O Hf O O O O O Hf Te Sn Sn O O Sn O O O O Te O O O Te O Sn O O O Te O O O", "tags": "100100001000001110111101111100100010100001000010111100110001100001110101211222212111111212221122221122111111212121212111212221212211222212121221111111111111111111111111", "positions_angstrom": [[1.241, 10.282, 12.91], [1.394, 6.51, 7.694], [8.62, 4.161, 5.437], [0.311, 6.666, 11.314], [8.257, 10.079, 8.976], [5.277, 7.773, 5.908], [3.845, 8.242, 6.476], [9.301, 0.424, 6.875], [5.381, 8.185, 10.462], [4.896, 7.31, 9.187], [1.675, 0.043, 9.062], [8.517, 4.153, 8.565], [9.757, 8.275, 7.608], [2.667, 0.768, 8.025], [8.291, 10.22, 10.606], [6.921, 2.527, 11.286], [5.564, 2.725, 12.149], [6.628, 7.547, 6.762], [4.098, 6.123, 9.89], [2.585, 9.947, 12.07], [4.236, 1.735, 10.232], [6.478, 7.889, 11.614], [4.367, 3.67, 6.479], [4.239, 8.82, 13.36], [9.804, 10.203, 11.196], [9.666, 5.672, 11.901], [8.208, 5.217, 11.396], [0.265, 7.962, 12.274], [2.022, 5.938, 6.311], [6.277, 7.185, 8.329], [7.687, 8.886, 11.303], [3.202, 4.806, 6.345], [3.911, 0.792, 7.015], [8.727, 9.536, 7.526], [6.51, 2.818, 9.733], [3.847, 7.892, 8.08], [10.364, 9.499, 12.546], [3.892, 2.138, 6.057], [4.679, 3.568, 8.069], [0.535, 7.675, 8.414], [0.061, 2.708, 6.605], [7.893, 3.696, 11.872], [7.195, 4.681, 6.107], [7.486, 8.92, 6.694], [1.434, 8.998, 8.658], [0.747, 5.16, 5.595], [6.689, 5.625, 16.879], [3.81, 9.864, 6.234], [10.447, 7.133, 9.813], [7.563, 1.036, 11.233], [5.729, 8.285, 13.01], [3.93, 10.419, 12.939], [7.202, 4.192, 7.645], [10.064, 4.243, 6.256], [7.075, 6.362, 11.782], [3.277, 5.469, 11.121], [5.148, 2.332, 8.997], [7.341, 6.294, 6.046], [0.371, 0.977, 8.861], [4.035, 2.705, 11.533], [2.303, 10.443, 10.568], [2.702, 7.331, 5.722], [9.688, 4.899, 7.708], [8.979, 2.593, 8.681], [5.714, 4.137, 5.629], [1.733, 5.933, 11.236], [3.369, 3.924, 10.69], [8.255, 5.105, 9.804], [9.943, 1.676, 7.73], [3.972, 5.557, 12.578], [5.21, 1.019, 8.01], [3.039, 8.355, 12.312], [10.138, 1.38, 24.414], [8.225, 4.552, 18.656], [4.468, 2.625, 18.403], [1.388, 3.773, 22.398], [3.141, 5.19, 22.879], [1.388, 2.528, 23.986], [8.394, 7.772, 23.989], [10.111, 5.851, 18.76], [6.64, 5.192, 22.878], [8.258, 3.428, 20.392], [1.037, 6.418, 17.211], [8.31, 8.986, 20.252], [0.828, 8.74, 15.348], [3.118, 0.932, 18.795], [8.709, 7.383, 15.485], [8.4, 9.022, 22.406], [10.065, 4.965, 20.68], [1.39, 6.301, 22.598], [10.141, 10.437, 22.892], [1.392, 9.022, 22.405], [1.153, 3.375, 20.416], [8.676, 7.219, 19.08], [10.144, 9.069, 24.368], [3.14, 9.071, 24.362], [8.39, 2.526, 23.984], [3.138, 3.823, 24.354], [7.974, 4.556, 14.812], [6.769, 6.302, 19.114], [10.139, 3.822, 24.359], [4.889, 1.052, 22.595], [10.158, 9.682, 20.744], [6.526, 2.819, 16.66], [6.714, 10.161, 20.76], [3.332, 7.765, 17.39], [5.057, 8.92, 20.286], [2.804, 6.178, 18.943], [4.891, 6.305, 22.59], [5.765, 7.941, 18.31], [6.637, 3.822, 24.35], [3.103, 4.959, 20.669], [3.138, 10.439, 22.888], [4.954, 4.005, 17.022], [3.144, 6.628, 24.407], [5.016, 5.131, 18.838], [8.392, 1.049, 22.599], [2.111, 5.782, 14.752], [3.954, 2.812, 15.482], [1.627, 10.145, 18.687], [3.139, 1.382, 24.41], [1.018, 7.106, 19.615], [1.387, 1.05, 22.601], [4.887, 3.779, 22.395], [6.639, 10.44, 22.887], [6.55, 2.498, 20.23], [6.641, 6.629, 24.406], [3.566, 10.842, 16.687], [8.395, 3.773, 22.397], [8.392, 6.302, 22.595], [1.546, 8.981, 20.249], [4.821, 3.572, 20.226], [4.888, 2.528, 23.98], [4.893, 7.775, 23.985], [10.14, 6.627, 24.411], [10.141, 5.188, 22.883], [9.977, 2.38, 20.187], [1.391, 7.774, 23.99], [6.575, 10.128, 16.404], [6.642, 9.071, 24.359], [3.216, 10.216, 20.753], [4.891, 9.027, 22.403], [6.637, 1.382, 24.408], [4.824, 9.172, 16.983], [2.492, 1.552, 15.538], [2.192, 7.398, 15.837], [1.391, 4.348, 16.612], [4.762, 10.217, 18.712], [5.106, 4.954, 15.01], [8.28, 3.638, 16.655], [3.192, 5.027, 17.115], [1.305, 4.497, 18.767], [6.689, 4.985, 20.764], [8.806, 1.668, 16.926], [6.786, 5.974, 15.007], [9.29, 9.618, 13.768], [2.868, 2.344, 20.277], [9.955, 4.576, 16.891], [9.46, 9.044, 15.61], [8.373, 9.926, 18.465], [3.338, 4.32, 14.039], [6.644, 7.624, 20.624], [1.563, 3.336, 14.886], [1.867, 2.235, 17.221], [7.28, 0.806, 17.763], [3.428, 7.718, 20.088], [3.962, 8.483, 14.936], [3.12, 2.648, 12.859]]}, "run_times": ["melt and quench of 2 cells with the learned potential PET-MAD, 64 runs (168 atoms): 2,907 to 5,144 s each on 4 vCPUs (AMD EPYC).", "r²SCAN relaxation, 128 runs (168 atoms): 144 to 926 s each on 16 vCPUs (AMD EPYC, Intel Xeon).", "HSE06 single point, 4 runs (168 atoms): 432 to 620 s each on 16 vCPUs (AMD EPYC)."]}